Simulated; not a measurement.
{"formula": "AgZn2InTe4", "space_group": "I-42m", "property": "dielectric response", "method": {"name": "r²SCAN perturbation theory for the field, and r²SCAN+rVV10 finite displacements for the vibrations, at 0 K", "program": "dft"}, "notes": ["In our tests on crystals that have gaps under 1.5 eV and no Pb or Bi, the electronic permittivity was up to 40% off.", "The indices and the reflectance, at normal incidence, hold well below the gap and above the vibrations, and the polarisability is by Clausius and Mossotti's relation. A single permittivity is a mean over directions, and the single index and the reflectance follow from the mean electronic permittivity. The principal indices are listed lowest first, and the birefringence is their spread.", "Tensors have x along a and y in the plane of a and b, and a Born tensor is that of the atom at its site's listed position, with a row for each direction of the field.", "The listed frequencies are harmonic, at Γ and transverse, with each degenerate set given once. Stability away from Γ wasn't calculated.", "The static permittivity is for a cell that keeps its shape, so it leaves out any part from a piezoelectric strain.", "The values leave out spin–orbit coupling.", "The remaining notes are on the crystal's structure and ground state.", "r²SCAN+rVV10 puts Cu's and Ag's filled d levels too high, so such a compound's gap is typically 0.6 to 1.1 eV too narrow, and can close.", "With spin–orbit coupling a gap in r²SCAN+rVV10 is usually too narrow, so it needn't be nearer the real one than the gap without."], "caution": "Some of these results are doubtful; see the notes after them.", "structure": {"cell": {"a": 6.259, "c": 12.526}, "sites": [["Ag", "2a", 0, 0, 0], ["Zn", "4d", 0, 0.5, 0.25], ["In", "2b", 0, 0, 0.5], ["Te", "8i", 0.2472, 0.2472, 0.1335]], "relaxed_in": "r²SCAN+rVV10", "starting_structure": "a calculated one from the Materials Project"}, "values": {"static_permittivity": 11.2, "electronic_permittivity": 8.69, "ionic_permittivity": 2.51, "refractive_index": 2.95, "principal_refractive_indices": [2.944, 2.944, 2.958], "birefringence": 0.015, "reflectance_below_the_gap": 0.244, "electronic_polarisability_Å3_per_formula_unit": 42.1, "static_permittivity_tensor": [[11.1, 0, 0], [0, 11.1, 0], [0, 0, 11.4]], "electronic_permittivity_tensor": [[8.67, 0, 0], [0, 8.67, 0], [0, 0, 8.75]], "born_charges_e": [{"site": "Ag", "mean": 1.03, "tensor": [[1.0, 0, 0], [0, 1.0, 0], [0, 0, 1.1]]}, {"site": "Zn", "mean": 2.08, "tensor": [[2.17, -0.23, 0], [0.23, 2.17, 0], [0, 0, 1.89]]}, {"site": "In", "mean": 2.74, "tensor": [[2.57, 0, 0], [0, 2.57, 0], [0, 0, 3.09]]}, {"site": "Te", "mean": -1.98, "tensor": [[-1.98, 0.23, 0.3], [0.23, -1.98, 0.3], [0.18, 0.18, -1.99]]}], "infrared_active_frequencies_cm-1": [40, 55, 60, 125, 135, 166, 171, 172, 172, 181], "permittivity_that_each_adds": [0.0, 0.07, 0.0, 0.13, 0.2, 0.48, 0.27, 0.75, 0.51, 0.09], "other_optical_frequencies_cm-1": [62, 127, 128, 140, 168], "highest_polar_longitudinal_frequency_cm-1": 193}, "ground_state": {"method": "r²SCAN+rVV10", "program": "dft", "energy_above_hull_meV_per_atom": 10, "magnetic_order": "none"}, "notes_on_the_results": {"notes": ["The least direct gap is only 1.08 eV in r²SCAN, whose gaps are usually too narrow, so the electronic permittivity and the figures that follow from it may be too large. In our tests r²SCAN's ε∞ was 7% above measurement in GaAs, but 29% in Cu₂O, whose band edge has d states.", "Of the 2.51 that the ions add to the mean permittivity, 0.75 comes from the vibration at 172 cm⁻¹ (kinetic energy 59% Zn and 41% Te), 0.51 from that at 172 cm⁻¹ (76% Zn and 23% Te) and 0.48 from that at 166 cm⁻¹ (50% Zn, 26% Te and 21% In). The lowest vibration that adds 0.1 or more is at 125 cm⁻¹ (45% Ag, 32% Te and 21% Zn), and adds 0.13. The polar vibrations' mean frequency, weighted by what each adds and taken over inverse squares, is 163 cm⁻¹. That leaves out those under 125 cm⁻¹, which together add only 0.08.", "The lowest optical vibration's kinetic energy is 45% Te, 31% Ag and 21% Zn, and the highest one's 50% Te and 45% In."], "on_the_method": {"known_error": "In our tests against measurements, in r²SCAN, electronic permittivities over 5, in transition metals' compounds, were typically 16% too high (12 crystals), and static ones under 20 in those compounds were 13% off (10, mostly measured at room temperature)."}}, "run_times": {"this_property": ["r²SCAN+rVV10 finite-difference Γ-point phonons with their ground state (8 atoms, 5×5×5 k-mesh): 39 s on 16 vCPUs (AMD EPYC).", "r²SCAN DFPT permittivity and Born charges with their ground state (8 atoms, 5×5×5 k-mesh, 7×7×7 k-mesh for the density and further k-points of its own for the field's response): 4.7 min on 4 vCPUs (Intel Xeon 6975P-C).", "Together these used 29 vCPU-minutes."]}}